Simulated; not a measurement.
{"formula": "Ti2IrPtCu2In2", "space_group": "P-4m2", "property": "optical response and colour of a metal", "method": {"name": "r²SCAN", "program": "dft", "known_error": "In our tests on 21 metals, its reflectance near 633 nm missed the measured one by 4 percentage points in the median, but by 19 to 28 in copper, TiN and AuAl₂, and in an earlier test by 38 in VN."}, "notes": ["The spectrum is that of independent particles, without local fields or spin–orbit coupling. The free electrons' damping isn't calculated, but taken as 0.1 eV. The transitions between bands are smeared by 0.1 eV, and their lifetimes, which would smooth peaks and dips, are left out.", "A reflectance is a flat surface's at normal incidence, and the colour is that of its mirror reflection in daylight. They and ε are means over polarisations. The film is free-standing and has that mean ε, and the sunlight is AM1.5G. The sphere is far smaller than the wavelength, and a value for a range is a mean over photon energy. The dip is the lowest clear local minimum from 390 to 750 nm, and its place is only rough.", "r²SCAN puts the filled d bands of Cu too high, so any transitions from them begin too low, in a true metal by some tenths of an eV.", "The lowest plasmon is taken as the first energy at which ε₁ rises through zero with an ε₂ under 2, or under 5 if that zero is sharp. The strongest peak of energy loss can lie far higher. Over 8 eV ε₁ often grazes zero, so the plasmon can be many eV wide, and another zero could have counted. Its energy hasn't been tested against measurement."], "structure": {"cell": {"a": 4.453, "c": 6.314}, "sites": [["Ti", "2g", 0, 0.5, 0.2416], ["Ir", "1a", 0, 0, 0], ["Pt", "1c", 0.5, 0.5, 0.5], ["Cu", "1b", 0.5, 0.5, 0], ["Cu", "1d", 0, 0, 0.5], ["In", "2g", 0, 0.5, 0.7485]], "relaxed_in": "r²SCAN", "starting_structure": "a calculated one from the Open Quantum Materials Database"}, "values": {"unscreened_plasma_energy_of_free_electrons_eV": 2.94, "least_unscreened_plasma_energy_over_polarisations_eV": 2.87, "polarisation_of_plasmon_and_onset": "none, as they are those of the mean ε", "lowest_plasmon_eV": 13.68, "interband_onset_eV": null, "reflectance_percent": {"450 nm": 42, "550 nm": 49, "633 nm": 55, "650 nm": 56}, "permittivity_at_633_nm": {"ε1": 1.2, "ε2": 24}, "dip_in_reflectance": {"wavelength_nm": 480, "reflectance_percent": 41}, "interband_ε2": {"0.5 eV": 8.2, "0.75 eV": 2.7, "1 eV": 14, "1.25 eV": 34, "1.5 eV": 30, "2 eV": 22, "3 eV": 15, "5 eV": 12}, "colour_CIELAB": {"L*": 75, "a*": 3, "b*": 8, "C*": 8}, "sunlight_absorbed_by_an_opaque_piece_percent": 49, "daylight_through_a_10_nm_film_percent": 26, "width_of_hyperbolic_range_eV": 0.0, "absorption_of_a_small_sphere_in_water_um2_per_um3": {"400 to 700 nm": 12, "700 to 1350 nm": 3.1}, "mean_interband_ε2_from_800_to_2500_nm": 18}, "ground_state": {"method": "r²SCAN", "program": "dft", "energy_above_hull_meV_per_atom": 68, "magnetic_order": "none"}, "notes_on_the_results": {"notes": ["The free electrons' plasma energy is 2.94 eV (3.0 across c and 2.9 along c). The mean ε₁ first rises through zero at 0.63 eV, but with an ε₂ of 7.2 that is too damped to count as a plasmon. The lowest zero that is sharp, or has little loss, is the plasmon at 13.68 eV.", "Up to 8 eV, the mean ε₂ of the transitions between bands has local peaks of 34 at 1.3 eV and 19 at 3.8 eV. It is already over 1 at 0.3 eV, the lowest energy that is looked at, so no onset is given. A clear window, in which it stays under 1 just above the plasmon, is looked for only where the plasmon lies under 5 eV.", "Between 0.5 and 5 eV, a small sphere of it in water absorbs with its most prominent peak at 0.62 eV, where its cross-section for each volume is 8.2 μm² per μm³ and ε is −2.0 + 7.5i for the polarisation that absorbs most. By 5 eV that cross-section has risen further, to 44. The sphere's plasmon needs ε₁ near −3.5 and a small ε₂.", "From 3.93 eV to 4.01 eV, ε₁ is negative for one polarisation and positive for another. But to count as hyperbolic it has to be larger in size than ε₂ in both, and no such range is 0.05 eV wide. Within that stretch it comes nearest at 3.97 eV, where ε is −0.81 + 18i across c and 0.85 + 18i along c."]}, "run_times": {"this_property": ["r²SCAN single point with independent-particle optics (8 atoms, 490 k-points, 245-point k-mesh for the optics, 121 bands, k·p interpolation between the k-points): 72 s on 4 vCPUs (AMD EPYC)."]}}